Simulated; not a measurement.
{"formula": "NaMg2AlS4", "space_group": "I-42m", "property": "relaxed structure and formation energy", "method": {"name": "r²SCAN", "program": "dft", "known_error": "On compounds other than oxides and halides in our tests, it missed measured formation enthalpies by 0.06 eV per atom and volumes by 1.6% on average. Its competing phases and elements may have used any of our builds. Put on one zero, their energies agreed within 0.13 meV per atom in nine of ten, but about one magnetic run in fifty ended in another state."}, "notes": ["A learned potential took the relaxation's first steps, and DFT finished it. No distortion of lower symmetry was looked for, except any that an order of spins or orbitals brings, so the crystal may be unstable against one.", "The hull is built from a list of measured and predicted phases of these elements, in the same method. Most of those were relaxed by a learned potential and then loosely by DFT, which in a few left the potential's cell as it was.", "The formation energy is relative to bcc Na, hcp Mg, fcc Al and orthorhombic S₈.", "Our list of phases has no other structure of this formula, so none was compared.", "The gap in r²SCAN is typically 20 to 30% too narrow, by our tests."], "structure": {"cell": {"a": 5.98, "c": 10.151}, "sites": [["Na", "2a", 0, 0, 0], ["Mg", "4d", 0, 0.5, 0.25], ["Al", "2b", 0, 0, 0.5], ["S", "8i", 0.2182, 0.2182, 0.3725]], "relaxed_in": "r²SCAN", "before_relaxation": {"source": "a calculated one from the Alexandria database", "space_group": "I-42m", "cell": {"a": 6.003, "c": 10.281}, "sites": [["Na", "2a", 0, 0, 0], ["Mg", "4d", 0, 0.5, 0.25], ["Al", "2b", 0, 0, 0.5], ["S", "8i", 0.2179, 0.2179, 0.3725]]}}, "values": {"formation_energy_eV_per_atom": -1.519, "energy_above_hull_meV_per_atom": 30, "cohesive_energy_eV_per_atom": 4.01, "band_gap_eV": 4.03, "gap_is_direct": false, "least_direct_gap_eV": 4.12, "density_g_per_cm3": 2.08, "volume_Å3_per_atom": 22.69, "magnetic_order": "none", "dimensions_of_bonding": 3, "is_polar": false, "nearest_neighbours_Å": {"Al–S": 2.25, "Mg–S": 2.47, "Na–S": 2.71}, "neighbours": {"Na": "4 S at 2.71 Å [NaS₄ tetrahedron, angles 103 to 123°]", "Mg": "4 S at 2.47 Å [MgS₄ tetrahedron, angles 105 to 119°]", "Al": "4 S at 2.25 Å [AlS₄ tetrahedron]", "S": "1 Al at 2.25 Å, 2 Mg at 2.47 Å and 1 Na at 2.71 Å"}, "shortest_distances_of_other_pairs_Å": {"Na–Mg": 3.92, "Mg–Al": 3.92}, "lowest_mixture_of_other_formulas": [{"formula": "MgS", "space_group": "Fm-3m", "share_of_atoms": 0.5, "formation_energy_eV_per_atom": -1.677, "structure_is_from": "the Materials Project"}, {"formula": "NaAlS2", "space_group": "I-42d", "share_of_atoms": 0.5, "formation_energy_eV_per_atom": -1.421, "structure_is_from": "OQMD"}], "energy_above_that_mixture_meV_per_atom": 30}, "notes_on_the_results": {"notes": ["Through its 4 S, Na shares corners with 8 Mg and 4 Al. Through its 4 S, Mg shares corners with 4 Na, 4 Mg (Mg–S–Mg 118°) and 4 Al. Through its 4 S, Al shares corners with 4 Na and 8 Mg.", "No moments survive from a start with parallel spins.", "The band gap is indirect, from a point near k = (0.59, 0, 0) to Γ. The least direct gap lies at Γ. Here k is in the reciprocal axes of the conventional cell."]}, "run_times": {"relaxation_and_ground_state": ["The learned potential PET-MAD, first guess at the structure, which DFT may not use (8 atoms): 18 s on 4 vCPUs (AMD EPYC).", "r²SCAN single point, 2 runs (8 atoms): 12 s (75 k-points, spin-polarised) and 12 s (200 k-points) on 4 vCPUs (Intel Xeon).", "r²SCAN relaxation (8 atoms, 75 k-points, 5 steps): 13 s on 4 vCPUs (Intel Xeon).", "r²SCAN single point with band energies, 3 runs (8 atoms, 75 k-points): from 12 s (bands at 20 k-points) to 14 s (bands at 10 k-points) on 4 vCPUs (Intel Xeon), summing to 39 s.", "Together these used 6.3 vCPU-minutes."]}}